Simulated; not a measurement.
{"formula": "K2Mn3F8", "space_group": "C2/m", "property": "magnetic ground state among collinear orders", "method": {"name": "r²SCAN+U (U = 1.7 eV on Mn)", "program": "dft", "known_error": "On oxides and halides with a U in our tests, it told rightly whether a magnet has a net moment or is an antiferromagnet in 158 of 184, missed measured ordered moments by 0.3 μB on average, and gave an order to 10 of 11 that really have none. Its competing phases and elements may have used any of our builds. Put on one zero, their energies agreed within 0.13 meV per atom in nine of ten, but about one magnetic run in fifty ended in another state."}, "notes": ["The moments are spins alone, and a site's is that within a sphere whose radius is about 0.4 of its atom's shortest bond.", "A label such as Mn1 counts that element's sites, in the structure's order.", "In our tests on five chlorides and bromides, the gap in r²SCAN with a U was up to 1.5 eV too narrow. We have tested no fluoride, whose gap may be several eV too narrow."], "caution": "Some of these results are doubtful; see the notes after them.", "structure": {"cell": {"a": 12.371, "b": 6.632, "c": 5.585, "beta": 110.02}, "sites": [["K", "4i", 0.2777, 0, 0.8362], ["Mn", "2a", 0, 0, 0], ["Mn", "4h", 0, 0.2597, 0.5], ["F", "4i", 0.0921, 0, 0.4069], ["F", "4i", 0.3966, 0, 0.5348], ["F", "8j", 0.0976, 0.2159, 0.8861]], "relaxed_in": "r²SCAN+U (U = 1.7 eV on Mn)", "starting_structure": "a calculated one from the Alexandria database"}, "values": {"magnetic_order": "ferromagnetic", "kind_of_order_is_decided_in_this_method": false, "net_moment_μB_per_formula_unit": 15.0, "magnetisation_T": 0.81, "site_moments_μB": {"Mn1": 4.25, "Mn2": 4.24, "F1": 0.07, "F2": 0.07, "F3": 0.06}, "list_of_orders": [{"order": "parallel spins", "energy_meV_per_magnetic_atom": 0}, {"order": "spins opposed in none of the Mn2–Mn2 pairs at 3.19 Å, none of the Mn1–Mn2 pairs at 3.28 Å, all at 6.06 Å and all of the Mn2–Mn2 pairs at 6.19 Å", "energy_meV_per_magnetic_atom": 0.0}, {"order": "spins opposed in none of the Mn2–Mn2 pairs at 3.19 Å, half of the Mn1–Mn2 pairs at 3.28 Å, half at 6.06 Å and none of the Mn2–Mn2 pairs at 6.19 Å", "energy_meV_per_magnetic_atom": 1.3}, {"order": "spins opposed in all of the Mn2–Mn2 pairs at 3.19 Å, none of the Mn1–Mn2 pairs at 3.28 Å, half at 6.06 Å and half of the Mn2–Mn2 pairs at 6.19 Å", "energy_meV_per_magnetic_atom": 1.4}]}, "ground_state": {"method": "r²SCAN+U", "program": "dft", "energy_above_hull_meV_per_atom": 49}, "notes_on_the_results": {"notes": ["By their coarse meshes of k-points, the list's energies can be several meV off.", "The magnetic order is undecided, since the lowest states are too close to rank with confidence. One of them has opposed spins and no net moment, and the values are for another.", "This is the lowest state found from 13 collinear starts. The list's distances and energies, per Mn, are from rougher runs with fewer k-points, on the structure relaxed from parallel spins. With the full k-points, and relaxed only where that promised a gain, the best other state lies within 0.1 meV per Mn of it. The gap depends on the order: in r²SCAN+U and on the same k-points, another state, with opposed spins and no net moment, has a gap that is 0.23 eV wider. In the rougher runs, an opposed order at +2.6 meV per Mn has a gap in r²SCAN+U that is 0.53 eV wider than parallel spins'. The list leaves out further states, from +1.3 up."]}}